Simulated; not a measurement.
{"formula": "RbLiZrTe3", "space_group": "P2_1/m", "property": "refractive index and optical absorption", "method": {"name": "r²SCAN+rVV10 by independent particles, moved to HSE06's gap, without excitons, local fields, phonons or spin–orbit coupling", "program": "dft", "known_error": "In our tests on 54 crystals with direct gaps over 1.2 eV, it missed the refractive index measured below the gap by 3% on average, while Abbe numbers were about a quarter too high, and absorption near the edge was often only half the measured."}, "notes": ["If p, d or f levels of Te form a band edge, spin–orbit coupling mixes them, which can brighten a weak or forbidden transition, though not one that parity forbids, and can shrink the spread between polarisations.", "The remaining notes are on the crystal's structure and ground state.", "Without spin–orbit coupling, a narrow gap in r²SCAN+rVV10 of a compound of Sb, Te, Hg or Tl can be too wide as well as too narrow.", "With spin–orbit coupling a gap in r²SCAN+rVV10 is usually too narrow, so it needn't be nearer the real one than the gap without."], "caution": "Some of these results are doubtful; see the notes after them.", "structure": {"cell": {"a": 9.44, "b": 4.264, "c": 10.394, "beta": 109.81}, "sites": [["Rb", "2e", 0.2247, 0.25, 0.2653], ["Li", "2e", 0.0767, 0.25, 0.6026], ["Zr", "2e", 0.684, 0.25, 0.1568], ["Te", "2e", 0.118, 0.25, 0.8752], ["Te", "2e", 0.5365, 0.25, 0.8537], ["Te", "2e", 0.7694, 0.25, 0.4451]], "relaxed_in": "r²SCAN+rVV10", "starting_structure": "a calculated one from the Alexandria database"}, "values": {"refractive_index_at_long_wavelengths": 2.88, "electronic_permittivity": 8.31, "refractive_index_at_589_nm": 3.52, "refractive_index_at_589_nm_by_polarisation": {"at 18° from a": 2.94, "along b": 3.66, "at 38° from c": 3.89}, "birefringence_at_long_wavelengths": 0.584, "birefringence_at_589_nm": 0.957, "abbe_number": null, "onset_of_direct_absorption_at_1_per_μm_eV": 1.13, "onset_above_band_gap_eV": 0.18, "onset_of_direct_absorption_at_10_per_μm_eV": 1.34, "direct_absorption_at_589_nm_per_μm": 13, "efficiency_of_an_ideal_solar_cell_0.5_μm_thick_by_direct_absorption_percent": 26.6}, "ground_state": {"method": "r²SCAN+rVV10", "program": "dft", "energy_above_hull_meV_per_atom": 0, "magnetic_order": "none"}, "notes_on_the_results": {"notes": ["Every transition is moved up by 0.31 eV, which makes the least direct gap 0.95 eV, as in HSE06. That is also its band gap.", "The transition across r²SCAN+rVV10's least direct gap, at Γ, is forbidden or nearly so: its Kane energy 2|p|²/m is under 0.01 eV. The first transition at that point whose mean Kane energy is 1 eV or more lies 0.19 eV higher.", "Some polarisation reaches 1 per μm at 1.10 eV, and at 1.43 eV all of them do, a spread of 0.33 eV. The first polarisation lies along b and the last at 27° from c, 90° apart.", "Up to 8 eV, the mean ε₂, smoothed by 0.1 eV, has peaks of 3.9 at 1.4 eV, 8.5 at 2.6 eV, 8.0 at 4.3 eV and 6.7 at 6.8 eV.", "Light of 589 nm lies above the direct gap, so the index there is the real part of a complex one, which we haven't tested and which can change fast with the wavelength. The mean index rises by 0.0084 from 656 to 486 nm, for an Abbe number of 300.2, which doesn't count, since the crystal absorbs at or near those wavelengths.", "Sunlight (AM1.5G) offers 51.0 mA/cm² above the band gap of 0.95 eV, of which a film 500 nm thick on a mirror, with no reflection at its front, absorbs 43.9. With only the radiative loss of a perfect absorber with that gap, a film's efficiency would be 26.6%.", "Spin–orbit coupling, which is left out, narrows the least direct gap by 0.27 eV, and may move the onsets by as much.", "The onsets share the error of HSE06's gap. In our tests on 27 semiconductors to which it gave under 1 eV, HSE06 missed the measured gap by 0.2 eV on average."]}, "run_times": {"this_property": ["HSE06 single point with band energies (12 atoms, 48 k-points, bands at 5 k-points): 34 s on 32 vCPUs (Intel Xeon).", "r²SCAN+rVV10 single point with independent-particle optics (12 atoms, 80 k-points, 150 bands, k·p interpolation between the k-points): 55 s on 16 vCPUs (Intel Xeon).", "r²SCAN+rVV10 single point with independent-particle optics (12 atoms, 80 k-points, 1 k-point for the optics, 30 empty bands): 22 s on 16 vCPUs (Intel Xeon).", "Together these used 39 vCPU-minutes."]}}